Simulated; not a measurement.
{"formula": "ErCo3Ga2", "space_group": "P6/mmm", "property": "orbital make-up of the electronic states", "method": {"name": "r²SCAN, with Löwdin's projections of the states", "program": "our DFT code", "known_error": "In our tests on 61 crystals, our DFT code and VASP agreed within 0.05 eV on a centre and 1 point on a share nine times in ten, but another choice of orbitals often changes a share by 10 to 60% of itself, and typically moves a centre by 0.1 eV, or by 0.3 for an early metal's d and 0.7 for a metal's p."}, "notes": ["Our DFT code projects the states on free atoms' orbitals, made orthogonal by Löwdin's method, and our own script averages over energy, so counts and shares are approximate.", "A shell's centre is the mean energy of the middle 80% of its filled states, over all its element's atoms, and its marks are the means around their 10% and 90% points. Its count includes its share of the bonds, so a formally empty shell has one too.", "Energies are from the Fermi level, and states are counted down to −12 eV, or −17 for Er 5d, Ga 4s and Ga 4p. A shell may have gaps between its marks, so its centre is a mean and needn't be a level. Weight in a distant band can pull a mark far out, and the centre too.", "Densities of states are of both spins, and are converged to about 5%, except beside narrow peaks and in dips. Those at the Fermi level are averaged over about 0.1 eV, so beside a steep edge they take in its tail.", "The rest of the states lies in shells that aren't named, such as most elements' outer s, or in no orbital, as between the atoms. Most metals' empty p shells aren't projected on, so their neighbours' counts and shares take in part of that weight.", "The d shell of Er is wide enough to take in part of the neighbours' states, so its weight in the filled states and at the Fermi level can be too high.", "The remaining notes are on the crystal's structure and ground state.", "Er is calculated as trivalent, with its 4f electrons held in the core, so their moment and levels are left out. Its PAW file is pslibrary's, regenerated with an added f projector that was set by agreement with VASP.", "r²SCAN puts the magnetic metals Cr, Fe and Co too low in energy beside many of their compounds, so one that has been made can seem unstable, most of all where that element is among its competing phases.", "r²SCAN can give a metal moments that are too large, or that the real one lacks, and can choose the wrong order."], "values": {"filled_shells": {"Er 5d": {"electrons_per_atom": 2.2, "centre_eV": -2.82, "lower_mark_eV": -7.1, "upper_mark_eV": -0.6}, "Co 3d": {"electrons_per_atom": 7.8, "centre_eV": -2.36, "lower_mark_eV": -4.1, "upper_mark_eV": -0.8}, "Ga 4s": {"electrons_per_atom": 1.1, "centre_eV": -7.37, "lower_mark_eV": -9.8, "upper_mark_eV": -2.9}, "Ga 4p": {"electrons_per_atom": 2.5, "centre_eV": -3.71, "lower_mark_eV": -7.4, "upper_mark_eV": -0.9}}, "states_at_the_fermi_level_per_eV_per_atom": 0.54, "mean_states_per_eV_per_atom_in_ranges_from_the_fermi_level": {"−1.5 to 0 eV": 0.83, "−0.3 to 0 eV": 0.61, "0 to 0.3 eV": 0.66, "0 to 1.5 eV": 0.7}, "shares_at_the_fermi_level_percent": {"Co 3d": 64, "Ga 4p": 14, "Er 5d": 10, "Ga 4s": 1, "the rest": 11}, "states_at_the_fermi_level_per_eV_per_atom_of_its_element": {"Er 5d": 0.34, "Co 3d": 0.69, "Ga 4s": 0.019, "Ga 4p": 0.23}}, "structure": {"cell": {"a": 8.722, "c": 3.975}, "sites": [["Er", "1a", 0, 0, 0], ["Er", "2d", "1/3", "2/3", 0.5], ["Co", "3f", 0.5, 0, 0], ["Co", "6l", 0.1852, 0.3704, 0], ["Ga", "6k", 0.3078, 0, 0.5]], "relaxed_in": "r²SCAN", "starting_structure": "a calculated one from the Materials Project"}, "ground_state": {"method": "r²SCAN", "program": "our DFT code", "energy_above_hull_meV_per_atom": 34, "magnetic_order_without_4f_moments": "antiferromagnetic"}, "notes_on_the_results": {"notes": ["Within 1.5 eV of the Fermi level the density of states, per eV and atom and averaged over about 0.1 eV, is highest (1.16) at −1.00 eV. Within 1.5 eV of the Fermi level it is lowest (0.51) at +1.35 eV.", "The remaining notes are on the crystal's structure and ground state.", "Another structure of this formula, one built by analogy with a form of TbCo₃Ga₂, in space group P-62m, lies 16 meV per atom below the crystal."]}, "run_times": {"this_property": ["Our DFT code, r²SCAN single point with density of states (36 atoms, 5×5×5 k-mesh, 9×9×9 k-mesh for the density of states, spin-polarised): 3.2 min on 16 vCPUs (AMD EPYC)."]}}